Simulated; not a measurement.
{"formula": "KIrZnH6", "space_group": "P312", "property": "electric field gradients and quadrupole couplings", "method": {"name": "r²SCAN", "program": "dft", "known_error": "These runs use's own PAW data, which differ from the ground state's."}, "notes": ["The gradients are for atoms at rest. Vzz is the tensor's principal value of largest size. A coupling is the size of eQVzz/h, for the isotope's tabulated quadrupole moment Q (Stone, IAEA, INDC(NDS)-0833, 2021).", "Spin–orbit coupling is left out, which can move the gradients at and beside Ir. In our tests it moved some heavy elements' by next to nothing, and Bi's in Bi₂Se₃ by over half.", "Our tests had no ²H.", "The remaining notes are on the crystal's structure and ground state.", "The gap in r²SCAN is typically 20 to 30% too narrow, by our tests.", "With spin–orbit coupling a gap in r²SCAN is usually too narrow, so it needn't be nearer the real one than the gap without."], "values": {"sites": {"K": {"Vzz_1e21_V_per_m2": -2.37, "asymmetry": 0.0, "isotope": "39K", "quadrupole_coupling_size_MHz": 3.45, "highest_NQR_line_MHz": 1.73}, "Ir": {"Vzz_1e21_V_per_m2": 3.62, "asymmetry": 0.0, "Vzz_axis": "along c", "isotope": "191Ir", "quadrupole_coupling_size_MHz": 71.4, "highest_NQR_line_MHz": 35.7}, "Zn": {"Vzz_1e21_V_per_m2": 11.2, "asymmetry": 0.0, "isotope": "67Zn", "quadrupole_coupling_size_MHz": 33.1, "highest_NQR_line_MHz": 9.94}, "H": {"Vzz_1e21_V_per_m2": 1.27, "asymmetry": 0.28, "isotope": "2H", "quadrupole_coupling_size_MHz": 0.088, "highest_NQR_line_MHz": 0.072}}}, "structure": {"cell": {"a": 4.606, "c": 5.842}, "sites": [["K", "1a", 0, 0, 0], ["Ir", "1d", "1/3", "2/3", 0.5], ["Zn", "1f", "2/3", "1/3", 0.5], ["H", "6l", 0.0491, 0.3747, 0.3291]], "relaxed_in": "r²SCAN", "starting_structure": "a calculated one from the Alexandria database"}, "ground_state": {"method": "r²SCAN", "program": "dft", "energy_above_hull_meV_per_atom": 0, "magnetic_order": "none"}, "notes_on_the_results": {"notes": ["By Löwdin's projections in the DFT code, Ir's d orbitals hold 8.14 electrons, and dxy + dx²−y² − (dxz + dyz)/2 − dz² is +0.04, with z along the axis of Vzz. These counts move charge from anions to cations, so they compare only between sites with like neighbours, and to about 0.03 electron. A positive imbalance makes Vzz more positive, but uneven p orbitals, which aren't counted, often outweigh it.", "The gradient at Ir is less sure than the known error says."]}, "run_times": {"this_property": ["r²SCAN single point with electric field gradients (9 atoms, 448 k-points): 16 s on 4 vCPUs (Intel Xeon).", "r²SCAN single point (9 atoms, 448 k-points): 18 s on 4 vCPUs (Intel Xeon).", "Together these used 2.3 vCPU-minutes."]}}